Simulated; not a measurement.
{"formula": "TiVInC", "space_group": "P-3m1", "property": "surface energy and work function", "of": {"face": "(1 0 -1 1)", "termination": "half a plane of Ti, with half a plane of C at 1.09 Å, In at 1.28 Å, V at 1.71 Å, half a plane of Ti at 2.17 Å and C at 2.40 Å beneath it as cut"}, "method": {"name": "r²SCAN on a slab", "program": "dft", "known_error": "In our r²SCAN tests on four faces of Fe and Ni, work functions were 0.25 to 1.0 eV too low, and Fe's mean surface energy matched measurement; other magnets' are untested."}, "notes": ["The slab was started in the crystal's magnetic order, and no other was tried at the face.", "The surface stress is rough: in our test on one face of a metal, it went from 0.8 to 1.9 N/m with the mesh and the thickness.", "The cut isn't flat, but goes round some atoms.", "The cut breaks 13.9 Ti–Ti (2.87 to 3.08 Å), 13.9 V–V (2.69 to 3.08 Å), 9.3 In–In (3.08 Å), 6.9 Ti–In (3.01 Å), 4.6 Ti–C (2.11 Å), 4.6 V–C (2.04 Å) and 4.6 V–In (2.93 Å) bonds per nm², for the two new faces together.", "The slab is bare and stoichiometric. A learned potential (PET-OMat) chose its cut and starting positions, from which r²SCAN relaxed it. A reconstruction may have been missed, and no other thickness was tried."], "caution": "The crystal's structure or ground state is in some doubt; see the notes after the results.", "values": {"surface_energy_J_per_m2": 1.93, "work_function_eV": 3.96, "tensile_surface_stress_averaged_over_directions_N_per_m": 1.5, "outer_atoms_move_out_from_slab_middle_A": {"Ti": -0.21}}, "structure": {"cell": {"a": 3.08, "c": 13.773}, "sites": [["Ti", "2d", "1/3", "2/3", 0.0818], ["V", "2d", "1/3", "2/3", 0.4268], ["In", "2d", "1/3", "2/3", 0.742], ["C", "1a", 0, 0, 0], ["C", "1b", 0, 0, 0.5]], "relaxed_in": "r²SCAN", "starting_structure": "a calculated one, made by putting other elements into a structure from the Materials Project or the Crystallography Open Database and relaxing it with the learned potential PET-OMat", "slab": {"atoms": 64, "thickness_A": 10.5, "surface_cell": {"a": 3.08, "b": 28.06, "gamma": 90.0}}}, "ground_state": {"method": "r²SCAN", "program": "dft", "energy_above_hull_meV_per_atom": 5, "magnetic_order": "antiferromagnetic", "kind_of_order_is_decided_in_this_method": false}, "notes_on_the_results": {"notes": ["The remaining notes are on the crystal's structure and ground state.", "The magnetic order is undecided, since the lowest states are too close to rank with confidence. DFT often gives a metal weak moments that the real one lacks, so this one's may not be real."]}, "run_times": {"this_property": ["The learned potential PET-OMat, first guess at the structure, which DFT may not use (16 atoms): 7 s on 4 vCPUs (AMD EPYC).", "The learned potential PET-OMat, screening and relaxations of candidate slabs, 4 runs: from 45 s (at most 96 atoms, 1 face) to 4.2 min (at most 96 atoms, 10 faces) on 16 vCPUs (AMD EPYC), summing to 8.6 min.", "r²SCAN relaxation in a fixed cell, 4 runs (spin-polarised, cell with vacuum): from 48 s (16 atoms, 144 k-points, 4 steps) to 10 min (64 atoms, 24 k-points, 6 steps) on 16 vCPUs (Intel Xeon), summing to 16 min.", "r²SCAN single point, 7 runs (spin-polarised): from 36 s (16 atoms, 972 k-points) to 4.9 min (64 atoms, 36 k-points, cell with vacuum) on 16 vCPUs (Intel Xeon), summing to 18 min.", "Together these used 11 vCPU-hours.", "These runs were for 4 cuts of its faces together."]}}